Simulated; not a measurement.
{"formula": "CdCoP4O12", "space_group": "C2/c", "property": "orbital make-up of the electronic states", "method": {"name": "r²SCAN+U (U = 2.3 eV on Co), with Löwdin's projections of the states", "program": "our DFT code", "known_error": "In our tests on eleven compounds of Cr to Ni, VASP's U, which acts on other orbitals than our DFT code's, gave the d states 1 to 9 points more of the valence edge, in one made the lowest empty state another band's, and moved the d states' centre up by up to 0.4 eV and the anion's p down by up to 0.6 in the five where those were compared, while another choice of orbitals often changes a share by 10 to 60% of itself."}, "notes": ["Our DFT code projects the states on free atoms' orbitals, made orthogonal by Löwdin's method, and our own script averages over energy, so counts and shares are approximate.", "A shell's centre is the mean energy of the middle 80% of its filled states, over all its element's atoms, and its marks are the means around their 10% and 90% points. Its count includes its share of the bonds, so a formally empty shell has one too.", "In our tests against measurement (in arXiv:1505.05245 and arXiv:2007.11150), r²SCAN put the d states of Zn and Cd 1.6 to 3.2 eV too high.", "Energies are from the valence-band top, and states are counted down to −12 eV, or −17 for Cd 4d. A shell may have gaps between its marks, so its centre is a mean and needn't be a level. Weight in a distant band can pull a mark far out, and the centre too.", "The U lowers the filled states of the shell that it acts on and raises the empty ones, so these figures depend on its size.", "The shares of the highest filled and the lowest empty state are means over any states that are degenerate with them. Those within 0.3 eV can differ, since a flatter band nearby can outweigh that state.", "The rest of the states lies in shells that aren't named, such as most elements' outer s, or in no orbital, as between the atoms. Most metals' empty p shells aren't projected on, so their neighbours' counts and shares take in part of that weight.", "The remaining notes are on the crystal's structure and ground state.", "In our tests on oxides, the gap in r²SCAN with a U missed measured ones by 0.5 eV on average, and was about as often too wide as too narrow.", "r²SCAN+U can choose the wrong magnetic order, or give one to a crystal that really has none."], "caution": "Some of these results are doubtful; see the notes after them.", "values": {"filled_shells": {"Cd 4d": {"electrons_per_atom": 10.0, "centre_eV": -6.36, "lower_mark_eV": -7.5, "upper_mark_eV": -4.0}, "Co 3d": {"electrons_per_atom": 7.2, "centre_eV": -2.14, "lower_mark_eV": -5.3, "upper_mark_eV": -0.2}, "P 3p": {"electrons_per_atom": 1.1, "centre_eV": -6.45, "lower_mark_eV": -10.4, "upper_mark_eV": -2.6}, "O 2p": {"electrons_per_atom": 5.0, "centre_eV": -3.84, "lower_mark_eV": -7.8, "upper_mark_eV": -1.4}}, "shares_within_0.3_eV_of_the_valence_band_top_percent": {"Co 3d": 79, "O 2p": 18, "P 3p": 1, "the rest": 1}, "shares_within_0.3_eV_of_the_conduction_band_bottom_percent": {"Co 3d": 95, "O 2p": 3, "P 3p": 1, "the rest": 1}, "shares_of_the_highest_filled_state_percent": {"Co 3d": 76, "O 2p": 22, "P 3p": 1, "the rest": 1}, "shares_of_the_lowest_empty_state_percent": {"Co 3d": 95, "O 2p": 2, "P 3p": 1, "the rest": 1}}, "structure": {"cell": {"a": 12.098, "b": 8.601, "c": 9.905, "beta": 118.34}, "sites": [["Cd", "4e", 0, 0.5485, 0.25], ["Co", "4c", 0.25, 0.25, 0], ["P", "8f", 0.0067, 0.225, 0.473], ["P", "8f", 0.1915, -0.0003, 0.6978], ["O", "8f", 0.0477, 0.3649, 0.4236], ["O", "8f", 0.0539, 0.2437, 0.9252], ["O", "8f", 0.0848, 0.124, 0.1742], ["O", "8f", 0.1251, 0.1122, 0.5531], ["O", "8f", 0.2094, 0.5855, 0.3243], ["O", "8f", 0.2301, 0.0821, 0.8433]], "relaxed_in": "r²SCAN+U (U = 2.3 eV on Co)", "starting_structure": "a calculated one from the Materials Project"}, "ground_state": {"method": "r²SCAN+U", "program": "our DFT code", "energy_above_hull_meV_per_atom": 0, "magnetic_order": "antiferromagnetic"}, "notes_on_the_results": {"notes": ["What a shell has below the lowest energy that is counted, as in the 2s bands of N, O and F, is left out, so its count can be short. That limit may run through a band here, so the marks and centres of P 3p may depend on it.", "The remaining notes are on the crystal's structure and ground state.", "The electrons with a U may settle in several states, and this is the lowest that a search found in this cell."]}, "run_times": {"this_property": ["Our DFT code, r²SCAN+U single point with density of states (36 atoms, 4×4×4 k-mesh, 9×9×9 k-mesh for the density of states, spin-polarised): 10 min on 16 vCPUs (Intel Xeon)."]}}